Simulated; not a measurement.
{"formula": "Sc5Te6", "space_group": "C2/m", "property": "electric field gradients and quadrupole couplings", "method": {"name": "r²SCAN+rVV10", "program": "dft", "known_error": "In our tests on 74 crystals, 83 quadrupole couplings of various elements lay typically 10% from the measured ones, and within 25% four times in five, though small ones can be far off."}, "notes": ["The gradients are for atoms at rest. Vzz is the tensor's principal value of largest size. A coupling is the size of eQVzz/h, for the isotope's tabulated quadrupole moment Q (Stone, IAEA, INDC(NDS)-0833, 2021). A site's number counts its element's sites in the structure's order.", "Spin–orbit coupling is left out, which can move the gradients at and beside Te. In our tests it moved some heavy elements' by next to nothing, and Bi's in Bi₂Se₃ by over half."], "caution": "Some of these results are doubtful; see the notes after them.", "values": {"sites": {"Sc1": {"Vzz_1e21_V_per_m2": -0.99, "asymmetry": 0.99, "isotope": "45Sc", "quadrupole_coupling_size_MHz": 5.25, "highest_NQR_line_MHz": 1.01}, "Sc2": {"Vzz_1e21_V_per_m2": 0.72, "asymmetry": 0.04, "Vzz_axis": "at 18° to its shortest bond (to Te)", "isotope": "45Sc", "quadrupole_coupling_size_MHz": 3.84, "highest_NQR_line_MHz": 0.822}, "Sc3": {"Vzz_1e21_V_per_m2": 0.53, "asymmetry": 0.33, "Vzz_axis": "at 62° to its shortest bond (to Te)", "isotope": "45Sc", "quadrupole_coupling_size_MHz": 2.83, "highest_NQR_line_MHz": 0.6}, "Te1": {"Vzz_1e21_V_per_m2": -2.61, "asymmetry": 0.05}, "Te2": {"Vzz_1e21_V_per_m2": -3.95, "asymmetry": 0.1}}}, "structure": {"cell": {"a": 7.142, "b": 12.321, "c": 7.128, "beta": 109.56}, "sites": [["Sc", "2a", 0, 0, 0], ["Sc", "4g", 0, 0.3311, 0], ["Sc", "4h", 0, 0.1646, 0.5], ["Te", "4i", 0.256, 0, 0.7467], ["Te", "8j", 0.2445, 0.3366, 0.7452]], "relaxed_in": "r²SCAN+rVV10", "starting_structure": "a calculated one from the Alexandria database"}, "ground_state": {"method": "r²SCAN+rVV10", "program": "dft", "energy_above_hull_meV_per_atom": 29, "magnetic_order": "none"}, "notes_on_the_results": {"notes": ["At Sc3, a coarser mesh of k-points changes the gradient by 6%.", "At Te1 and Te2, a coarser mesh of k-points may change the gradient by up to a quarter, or by 0.04 × 10²¹ V/m² where it is small.", "Where the asymmetry is near 1, Vzz's sign and axis say little.", "The remaining notes are on the crystal's structure and ground state.", "The crystal lies 29 meV per atom above another structure of this formula, one built by analogy with a form of Zr₅Te₆, in space group P-3m1."]}, "run_times": {"this_property": ["r²SCAN+rVV10 single point with electric field gradients, 2 runs (11 atoms): 14 s (288 k-points) and 30 s (9×9×9 k-mesh) on 16 vCPUs (AMD EPYC)."]}}